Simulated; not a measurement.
{"material": "amorphous SiO₂/largely crystalline HfO₂ with an oxide layer of 75% Ti and 25% Ta", "family": "dipole layers between amorphous silica and largely crystalline hafnia", "design": {"dopant": "Ti", "codopant": "Ta", "share": 25}, "added_cations_1e14_per_cm2": {"Ta": 1.81, "Ti": 5.44}, "method": "Learned potentials made this structure. NEP89 quenched the two films, and PET-MAD relaxed them, and then, with every mass set to 25 u, melted the middle of the stack at 5000 K, held it at 3200 K for 4.5 ps, cooled it to 1400 K in 9 ps and then to 100 K, and relaxed it. r²SCAN at 500 eV (PAW, Γ point, dipole correction) then relaxed it for up to 12 steps, towards 0.12 eV/Å. Atoms tagged 0 stayed where the potentials put them, and those tagged 2 moved as one body. The undoped stacks' and crystalline oxides' values were calculated beforehand in the DFT code, with the same PAW files. A threshold shift is the vacuum step of a blank, which is the same stack with a layer of HfO₂, less this stack's.", "check_against_measurements": "This method missed its check: for six elements, differences between mean shifts were 0.32 V off, where 0.25 was allowed and predicting no change gives 0.44. That supports a large change's direction, and not its size. The other quantities are unchecked. Measured with Ti alone, in other stacks: about +0.25 V for 1 nm of its oxide (Maeng et al., Applied Physics Letters 96, 082905, 2010).", "limits": "There is no silicon channel, gate metal or fixed charge, and the layer was put at the interface by hand. The potentials have no explicit long-range electrostatics. PET-MAD's energies favour large dipoles more than r²SCAN's do, so it probably exaggerates differences between layers. The slab's free faces can set its gap. The melt's height is fixed by an assumed volume for each oxide, which the added thickness mostly repeats.", "note": "This is one small glass. Its step scatters from glass to glass by 0.6 to 1.2 V, depending on the layer, so only the mean of many is a prediction. A state's shares are as the DFT code divides it among the atoms, and another division would give other shares.", "zero_of_the_shifts": "The blank only adds HfO₂ to HfO₂, which should shift nothing, yet its vacuum step lies 0.26 ± 0.05 V from that of the stack with no layer, for an unknown cause. So the zero of these shifts is unsure by about that much, and those from the blank were mostly more negative than the measured ones.", "threshold_shift_of_all_cells_V": {"mean": -0.002, "standard_error": 0.066, "cells": 128, "mean_from_the_stack_with_no_layer": 0.263}, "r2SCAN": {"vacuum_step_hafnia_less_silica_eV": -2.723, "slab_gap_eV": 1.226, "highest_filled_state_shares": {"Si": 0.07, "O": 0.93, "Hf": 0.0, "Ti": 0.0, "Ta": 0.0}, "lowest_empty_state_shares": {"Si": 0.0, "O": 0.2, "Hf": 0.04, "Ti": 0.75, "Ta": 0.01}, "threshold_shift_V": 1.318, "largest_force_left_eV_per_angstrom": 0.119, "dopants": {"Ta": {"effective_coordination_number": 4.08, "oxygen_bond_angstrom": 1.869, "share_of_its_oxygens_on_Si": 0.38, "share_of_its_oxygens_on_Hf": 0.5}, "Ti": {"effective_coordination_number": 4.45, "oxygen_bond_angstrom": 1.869, "share_of_its_oxygens_on_Si": 0.23, "share_of_its_oxygens_on_Hf": 0.65}}, "Si_O_Si_bridges": 42, "oxygens_on_one_Si": 12, "O_O_bonds": 0}, "structure_from_the_learned_potentials": {"cell_angstrom": [10.5, 10.5, 29.0], "elements": "Si O Si O O Si Si O Si O O O O Si O Si O O O O Si O Si O O Si Si Si O O O O Si O O Si O O O Si O O O Si O Si O O O O O O O Si Si O O O O O O O Si Si Si O Si O O Si O O O Hf O O O Hf Hf O Hf O O O O O O O O O O Hf O O O Hf O O O Hf O O O O O Hf O O O Hf O Hf O Hf Hf O Hf O O O O O Hf Hf O Hf Hf O O O Hf O Hf Hf O O Hf O O O Hf O Hf Hf Ti O O O O O Ta Ti O O Ta Ti O O O O O Ti O Ti O O O Ti O", "tags": "0000110001101111111110100001111010101101010011010100110011100000000011001221112122121221222111111121221122212212212212111222111122122112212221111111111111111111111111111", "positions_angstrom": [[4.75, 7.036, 8.61], [2.42, 5.132, 5.864], [0.911, 1.338, 6.129], [9.968, 1.146, 5.36], [8.209, 0.122, 11.778], [7.932, 6.463, 8.708], [4.015, 5.354, 6.242], [6.361, 6.863, 8.82], [9.177, 10.267, 5.793], [10.369, 7.712, 9.972], [5.591, 0.309, 11.72], [8.077, 5.046, 7.962], [9.35, 3.973, 11.931], [4.219, 0.684, 10.946], [2.498, 4.325, 10.548], [0.354, 7.764, 11.511], [0.507, 1.566, 15.272], [8.799, 7.583, 8.132], [4.503, 0.79, 9.352], [2.045, 8.905, 9.328], [1.562, 4.807, 9.303], [4.184, 5.686, 7.85], [2.954, 8.492, 10.6], [8.884, 2.545, 8.075], [4.571, 6.675, 5.453], [6.017, 2.934, 6.217], [1.333, 4.062, 6.457], [6.978, 1.028, 11.336], [5.008, 5.777, 15.11], [7.238, 7.942, 16.098], [3.308, 9.906, 11.301], [9.097, 10.41, 7.433], [0.181, 0.439, 14.169], [2.568, 8.235, 5.473], [5.053, 4.519, 11.105], [8.727, 3.839, 7.101], [10.28, 9.186, 11.957], [7.03, 1.237, 9.723], [7.56, 3.459, 6.012], [9.568, 5.288, 11.039], [10.188, 4.301, 6.464], [6.978, 2.429, 12.117], [1.618, 2.688, 5.623], [0.97, 7.788, 8.825], [1.773, 6.357, 8.892], [9.789, 0.167, 11.462], [4.386, 8.223, 7.549], [0.043, 1.036, 12.633], [6.209, 0.022, 7.468], [9.938, 0.695, 9.916], [0.701, 8.116, 7.291], [10.209, 9.089, 5.272], [0.013, 4.786, 9.825], [3.667, 3.755, 11.509], [6.171, 10.5, 5.838], [0.667, 1.459, 7.728], [8.102, 5.898, 10.44], [3.67, 2.131, 11.427], [4.156, 7.512, 10.063], [5.818, 1.536, 5.377], [7.659, 10.104, 5.263], [1.819, 3.884, 7.979], [4.148, 8.184, 5.927], [5.887, 1.155, 8.578], [1.2, 8.951, 5.987], [4.926, 4.071, 5.824], [9.696, 1.158, 8.319], [5.078, 9.391, 5.337], [1.982, 7.698, 11.66], [6.638, 2.629, 16.458], [1.77, 10.483, 5.998], [5.759, 2.565, 7.787], [3.734, 9.218, 18.12], [4.227, 2.504, 23.313], [0.226, 9.508, 21.725], [6.561, 4.231, 20.094], [9.271, 4.348, 19.751], [10.365, 9.493, 19.595], [6.893, 7.754, 22.21], [8.75, 2.65, 14.462], [4.229, 6.003, 23.312], [3.084, 0.755, 23.735], [6.527, 9.526, 18.214], [5.526, 7.752, 23.682], [6.052, 3.058, 17.938], [0.229, 6.006, 21.724], [5.477, 9.507, 21.726], [4.351, 8.761, 14.729], [0.274, 4.254, 23.679], [8.003, 2.504, 21.921], [8.005, 6.004, 21.919], [2.542, 4.22, 18.324], [6.574, 7.756, 20.051], [1.414, 9.81, 14.216], [4.017, 4.255, 19.829], [5.109, 5.996, 19.646], [7.758, 3.838, 16.386], [3.466, 2.402, 18.261], [8.333, 4.254, 23.732], [10.423, 6.03, 19.66], [5.474, 2.505, 21.726], [3.085, 7.755, 23.734], [7.207, 1.14, 16.654], [1.173, 6.0, 18.058], [0.224, 2.503, 21.722], [9.478, 2.503, 23.309], [3.082, 4.255, 23.737], [1.371, 7.657, 20.048], [5.524, 4.253, 23.682], [9.481, 9.503, 23.313], [2.06, 7.742, 16.407], [9.478, 6.003, 23.31], [0.277, 0.755, 23.682], [7.695, 7.831, 18.249], [1.642, 4.254, 22.209], [2.755, 9.505, 21.922], [10.365, 2.502, 19.591], [5.477, 6.004, 21.725], [6.638, 0.923, 19.896], [4.078, 0.621, 19.851], [1.322, 4.256, 20.045], [8.335, 0.756, 23.737], [4.229, 9.504, 23.311], [6.892, 0.754, 22.211], [6.542, 6.051, 18.172], [5.157, 9.395, 19.653], [2.632, 0.523, 18.384], [1.304, 0.873, 19.975], [2.752, 2.505, 21.924], [2.756, 6.003, 21.922], [5.052, 2.483, 19.644], [5.525, 0.756, 23.684], [1.641, 0.754, 22.207], [5.85, 7.5, 14.439], [9.258, 7.724, 19.712], [8.004, 9.505, 21.928], [1.644, 7.754, 22.208], [0.865, 2.85, 17.859], [8.335, 7.752, 23.736], [0.276, 7.756, 23.68], [6.891, 4.254, 22.208], [9.132, 6.105, 17.727], [9.83, 2.849, 16.195], [7.728, 4.402, 18.409], [2.617, 7.7, 18.527], [9.333, 10.174, 14.653], [0.06, 4.646, 15.782], [2.855, 0.338, 16.341], [3.995, 7.71, 19.983], [7.557, 8.121, 13.575], [4.177, 4.172, 14.897], [8.07, 3.479, 13.083], [2.924, 4.18, 16.189], [1.263, 9.427, 18.231], [2.687, 9.243, 15.471], [7.842, 0.533, 18.398], [3.61, 6.095, 18.182], [8.958, 9.55, 17.964], [5.401, 6.986, 12.517], [3.457, 4.043, 13.141], [10.196, 6.399, 12.085], [0.097, 6.249, 16.478], [5.489, 2.856, 15.313], [6.282, 5.768, 11.634], [7.045, 5.054, 13.095], [9.265, 0.703, 19.794], [9.965, 7.389, 15.238], [8.602, 8.54, 14.928], [8.856, 2.419, 18.109]]}, "structure_after_r2SCAN": {"cell_angstrom": [10.5, 10.5, 29.0], "elements": "Si O Si O O Si Si O Si O O O O Si O Si O O O O Si O Si O O Si Si Si O O O O Si O O Si O O O Si O O O Si O Si O O O O O O O Si Si O O O O O O O Si Si Si O Si O O Si O O O Hf O O O Hf Hf O Hf O O O O O O O O O O Hf O O O Hf O O O Hf O O O O O Hf O O O Hf O Hf O Hf Hf O Hf O O O O O Hf Hf O Hf Hf O O O Hf O Hf Hf O O Hf O O O Hf O Hf Hf Ti O O O O O Ta Ti O O Ta Ti O O O O O Ti O Ti O O O Ti O", "tags": "0000110001101111111110100001111010101101010011010100110011100000000011001221112122121221222111111121221122212212212212111222111122122112212221111111111111111111111111111", "positions_angstrom": [[4.75, 7.036, 8.61], [2.42, 5.132, 5.864], [0.911, 1.338, 6.129], [9.968, 1.146, 5.36], [8.306, 0.398, 11.869], [7.952, 6.5, 8.637], [4.015, 5.354, 6.242], [6.361, 6.863, 8.82], [9.177, 10.267, 5.793], [10.372, 7.744, 9.979], [5.651, 0.363, 11.737], [8.077, 5.046, 7.962], [9.315, 4.047, 11.878], [4.266, 0.743, 10.968], [2.525, 4.348, 10.486], [0.354, 7.836, 11.516], [0.668, 2.019, 14.992], [8.784, 7.632, 8.065], [4.516, 0.816, 9.371], [2.026, 8.935, 9.332], [1.573, 4.831, 9.273], [4.184, 5.686, 7.85], [2.959, 8.551, 10.588], [8.884, 2.545, 8.075], [4.571, 6.675, 5.453], [6.017, 2.934, 6.217], [1.333, 4.062, 6.457], [7.008, 1.129, 11.313], [5.119, 6.231, 14.88], [7.366, 8.354, 15.82], [3.35, 9.958, 11.295], [9.097, 10.41, 7.433], [0.42, 0.75, 14.034], [2.568, 8.235, 5.473], [5.097, 4.666, 10.942], [8.727, 3.839, 7.101], [10.253, 9.255, 11.973], [7.06, 1.209, 9.697], [7.56, 3.459, 6.012], [9.59, 5.37, 11.006], [10.188, 4.301, 6.464], [6.887, 2.595, 11.969], [1.618, 2.688, 5.623], [0.97, 7.788, 8.825], [1.791, 6.378, 8.878], [9.856, 0.262, 11.442], [4.386, 8.223, 7.549], [0.268, 1.164, 12.456], [6.209, 0.022, 7.468], [9.95, 0.696, 9.886], [0.701, 8.116, 7.291], [10.209, 9.089, 5.272], [0.033, 4.832, 9.813], [3.749, 3.862, 11.401], [6.171, 10.5, 5.838], [0.667, 1.459, 7.728], [8.151, 5.989, 10.381], [3.788, 2.232, 11.434], [4.133, 7.536, 10.043], [5.818, 1.536, 5.377], [7.659, 10.104, 5.263], [1.819, 3.884, 7.979], [4.148, 8.184, 5.927], [5.887, 1.155, 8.578], [1.2, 8.951, 5.987], [4.926, 4.071, 5.824], [9.696, 1.158, 8.319], [5.078, 9.391, 5.337], [1.982, 7.782, 11.67], [6.706, 3.077, 16.151], [1.77, 10.483, 5.998], [5.759, 2.565, 7.787], [3.744, 9.694, 17.651], [4.187, 3.002, 22.989], [0.187, 10.005, 21.4], [6.561, 4.723, 19.769], [9.271, 4.814, 19.421], [10.398, 9.98, 19.247], [6.853, 8.251, 21.886], [8.665, 2.777, 14.341], [4.19, 6.5, 22.988], [3.044, 1.252, 23.41], [6.546, 9.984, 17.896], [5.486, 8.25, 23.358], [6.106, 3.545, 17.624], [0.189, 6.504, 21.4], [5.437, 10.004, 21.402], [4.556, 9.246, 14.574], [0.234, 4.751, 23.355], [7.963, 3.001, 21.597], [7.965, 6.502, 21.595], [2.572, 4.712, 18.044], [6.557, 8.242, 19.74], [1.663, 10.172, 14.194], [4.029, 4.761, 19.555], [5.12, 6.502, 19.328], [7.816, 4.301, 16.082], [3.53, 2.942, 17.982], [8.293, 4.752, 23.408], [10.42, 6.501, 19.334], [5.434, 3.003, 21.402], [3.045, 8.252, 23.41], [7.196, 1.572, 16.409], [1.178, 6.43, 17.737], [0.184, 3.0, 21.397], [9.439, 3.0, 22.985], [3.043, 4.752, 23.413], [1.347, 8.166, 19.683], [5.485, 4.751, 23.358], [9.442, 10.001, 22.988], [2.229, 8.176, 16.216], [9.438, 6.5, 22.985], [0.237, 1.253, 23.357], [7.72, 8.311, 17.939], [1.602, 4.752, 21.884], [2.715, 10.003, 21.598], [10.365, 2.964, 19.291], [5.438, 6.501, 21.401], [6.627, 1.398, 19.59], [4.076, 1.098, 19.488], [1.309, 4.747, 19.736], [8.296, 1.254, 23.412], [4.189, 10.002, 22.987], [6.852, 1.252, 21.887], [6.563, 6.54, 17.868], [5.149, 9.891, 19.304], [2.625, 1.112, 18.047], [1.298, 1.361, 19.693], [2.712, 3.003, 21.599], [2.716, 6.501, 21.598], [5.081, 2.995, 19.323], [5.485, 1.253, 23.359], [1.602, 1.251, 21.883], [5.96, 7.921, 14.146], [9.266, 8.198, 19.384], [7.964, 10.002, 21.604], [1.604, 8.252, 21.884], [0.94, 3.213, 17.588], [8.295, 8.249, 23.412], [0.236, 8.253, 23.356], [6.851, 4.752, 21.884], [9.149, 6.55, 17.412], [9.891, 3.195, 15.897], [7.743, 4.892, 18.073], [2.616, 8.156, 18.155], [9.554, 10.546, 14.573], [0.042, 5.004, 15.461], [3.055, 1.012, 16.074], [3.987, 8.241, 19.618], [7.686, 8.52, 13.31], [4.253, 4.629, 14.679], [7.962, 3.631, 12.958], [2.974, 4.665, 15.949], [1.276, 10.01, 17.847], [2.987, 9.758, 15.469], [7.856, 1.002, 18.112], [3.633, 6.561, 17.891], [8.984, 10.034, 17.666], [5.55, 7.29, 12.28], [3.524, 4.321, 12.977], [10.205, 6.457, 12.082], [0.098, 6.599, 16.162], [5.561, 3.291, 15.015], [6.314, 5.962, 11.411], [7.029, 5.248, 12.904], [9.263, 1.168, 19.518], [10.103, 7.771, 14.922], [8.734, 8.938, 14.654], [8.9, 2.844, 17.794]]}, "run_times": ["melt and quench of 2 cells with the learned potential PET-MAD, 64 runs (169 atoms): 2,321 to 8,262 s each on 4 vCPUs (AMD EPYC, Intel Xeon).", "r²SCAN relaxation, 128 runs (169 atoms): 108 to 1,834 s each on 16 vCPUs (AMD EPYC, Intel Xeon).", "HSE06 single point, 4 runs (169 atoms): 456 to 996 s each on 16 vCPUs (AMD EPYC, Intel Xeon)."]}